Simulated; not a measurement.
{"series": "Ions by the loss of H from BHMeₙ, in the gas", "what_changes": "the number of Me ligands, n", "about": "These values are gathered from the members' own records, and the series may have further members that aren't given here. A pair of members is compared in the methods that have both. The methods disagree on it if two put it in opposite orders, each by more than any stated margin, and it's otherwise too close to tell if one is within that margin. Signs are counted likewise. A percentage is null where the mean size is within the margin. Agreement between methods doesn't show that they're right.", "quantities": [{"quantity": "the threshold at 0 K of dissociative attachment, with the electron on what is lost, in eV", "methods_and_checks": ["A threshold is the least energy that an electron has to bring for the parts at rest, with no barrier or resonance calculated, and a negative one means that the step gives out energy. Single points in PySCF, in a triple-zeta basis with diffuse functions (quadruple zeta for CCSD(T)), on ωB97X-D3(BJ) structures, with a shared spin–orbit shift and, unless the value is vertical, zero-point energy. A member may never have been made. Each ion has the lowest form that any start reached. Other isomers weren't searched for, and may lie lower. Thresholds of attachment aren't checked against measurements."], "members": [{"member": "e⁻ + BH → B + H⁻", "ωB97M-V": 2.78, "PBE0-D3(BJ)": 2.76, "r²SCAN-D4": 2.61, "B2GP-PLYP-D3(BJ)": 2.89, "CCSD(T)": 2.78}, {"member": "e⁻ + BHMe → BMe + H⁻", "ωB97M-V": 2.29, "PBE0-D3(BJ)": 2.73, "r²SCAN-D4": 2.8, "B2GP-PLYP-D3(BJ)": 2.7, "CCSD(T)": 2.32}, {"member": "e⁻ + BHMe2 → BMe2 + H⁻", "ωB97M-V": 3.69, "PBE0-D3(BJ)": 3.64, "r²SCAN-D4": 3.51, "B2GP-PLYP-D3(BJ)": 3.83, "CCSD(T)": 3.7}], "agreement": {"margin": 0.05, "all methods": {"on_each_member's_sign": {"agree": 3, "disagree": 0}, "on_each_pair's_order": {"agree": 2, "disagree": 1}}, "PBE0-D3(BJ) against ωB97M-V": {"on_each_member's_sign": {"agree": 3, "disagree": 0}, "on_each_pair's_order": {"agree": 2, "disagree": 0, "too_close_to_tell": 1}, "mean_difference": 0.123, "mean_absolute_difference_as_percent_of_the_mean_size": 5.8, "mean_absolute_difference_in_changes_between_members_as_percent_of_their_mean_size": 35.0}, "r²SCAN-D4 against ωB97M-V": {"on_each_member's_sign": {"agree": 3, "disagree": 0}, "on_each_pair's_order": {"agree": 2, "disagree": 1}, "mean_difference": 0.0533, "mean_absolute_difference_as_percent_of_the_mean_size": 9.8, "mean_absolute_difference_in_changes_between_members_as_percent_of_their_mean_size": 49.3}, "B2GP-PLYP-D3(BJ) against ωB97M-V": {"on_each_member's_sign": {"agree": 3, "disagree": 0}, "on_each_pair's_order": {"agree": 3, "disagree": 0}, "mean_difference": 0.22, "mean_absolute_difference_as_percent_of_the_mean_size": 7.5, "mean_absolute_difference_in_changes_between_members_as_percent_of_their_mean_size": 21.4}, "CCSD(T) against ωB97M-V": {"on_each_member's_sign": {"agree": 3, "disagree": 0}, "on_each_pair's_order": {"agree": 3, "disagree": 0}, "mean_difference": 0.0133, "mean_absolute_difference_as_percent_of_the_mean_size": 0.5, "mean_absolute_difference_in_changes_between_members_as_percent_of_their_mean_size": 2.1}}}, {"quantity": "the threshold at 0 K of dissociative ionisation, in eV", "methods_and_checks": ["A threshold is the least energy that an electron has to bring for the parts at rest, with no barrier or resonance calculated, and a negative one means that the step gives out energy. Single points in PySCF, in a triple-zeta basis with diffuse functions (quadruple zeta for CCSD(T)), on ωB97X-D3(BJ) structures, with a shared spin–orbit shift and, unless the value is vertical, zero-point energy. A member may never have been made. Each ion has the lowest form that any start reached. Other isomers weren't searched for, and may lie lower. The check that follows covers only the members that are marked as within it. On 16 measured thresholds of dissociative ionisation (of halomethanes, three hydrides and three carbonyls), ωB97M-V is off by a mean of 0.25 eV (2.1%), which passes the limit of 3% that was set beforehand, as do its trends."], "members": [{"member": "e⁻ + BH → B⁺ + H + 2 e⁻", "ωB97M-V": 11.79, "PBE0-D3(BJ)": 11.99, "r²SCAN-D4": 12.05, "B2GP-PLYP-D3(BJ)": 11.86, "CCSD(T)": 11.73}, {"member": "e⁻ + BHMe → BMe⁺ + H + 2 e⁻", "ωB97M-V": 11.84, "PBE0-D3(BJ)": 11.85, "r²SCAN-D4": 11.83, "B2GP-PLYP-D3(BJ)": 11.81, "CCSD(T)": 11.9}, {"member": "e⁻ + BHMe2 → BMe2⁺ + H + 2 e⁻", "ωB97M-V": 10.32, "PBE0-D3(BJ)": 10.3, "r²SCAN-D4": 10.3, "B2GP-PLYP-D3(BJ)": 10.34, "CCSD(T)": 10.49}], "agreement": {"margin": 0.05, "all methods": {"on_each_member's_sign": {"agree": 3, "disagree": 0}, "on_each_pair's_order": {"agree": 2, "disagree": 1}}, "PBE0-D3(BJ) against ωB97M-V": {"on_each_member's_sign": {"agree": 3, "disagree": 0}, "on_each_pair's_order": {"agree": 2, "disagree": 0, "too_close_to_tell": 1}, "mean_difference": 0.0633, "mean_absolute_difference_as_percent_of_the_mean_size": 0.7, "mean_absolute_difference_in_changes_between_members_as_percent_of_their_mean_size": 14.5}, "r²SCAN-D4 against ωB97M-V": {"on_each_member's_sign": {"agree": 3, "disagree": 0}, "on_each_pair's_order": {"agree": 2, "disagree": 0, "too_close_to_tell": 1}, "mean_difference": 0.0767, "mean_absolute_difference_as_percent_of_the_mean_size": 0.9, "mean_absolute_difference_in_changes_between_members_as_percent_of_their_mean_size": 18.4}, "B2GP-PLYP-D3(BJ) against ωB97M-V": {"on_each_member's_sign": {"agree": 3, "disagree": 0}, "on_each_pair's_order": {"agree": 2, "disagree": 0, "too_close_to_tell": 1}, "mean_difference": 0.02, "mean_absolute_difference_as_percent_of_the_mean_size": 0.4, "mean_absolute_difference_in_changes_between_members_as_percent_of_their_mean_size": 6.6}, "CCSD(T) against ωB97M-V": {"on_each_member's_sign": {"agree": 3, "disagree": 0}, "on_each_pair's_order": {"agree": 2, "disagree": 0, "too_close_to_tell": 1}, "mean_difference": 0.0567, "mean_absolute_difference_as_percent_of_the_mean_size": 0.9, "mean_absolute_difference_in_changes_between_members_as_percent_of_their_mean_size": 15.1}}}, {"quantity": "the threshold at 0 K of dissociative attachment, with the electron on what remains, in eV", "methods_and_checks": ["A threshold is the least energy that an electron has to bring for the parts at rest, with no barrier or resonance calculated, and a negative one means that the step gives out energy. Single points in PySCF, in a triple-zeta basis with diffuse functions (quadruple zeta for CCSD(T)), on ωB97X-D3(BJ) structures, with a shared spin–orbit shift and, unless the value is vertical, zero-point energy. A member may never have been made. Each ion has the lowest form that any start reached. Other isomers weren't searched for, and may lie lower. Thresholds of attachment aren't checked against measurements."], "members": [{"member": "e⁻ + BH → B⁻ + H", "ωB97M-V": 3.22, "PBE0-D3(BJ)": 2.88, "r²SCAN-D4": 2.72, "B2GP-PLYP-D3(BJ)": 3.18, "CCSD(T)": 3.24}, {"member": "e⁻ + BHMe2 → BMe2⁻ + H", "ωB97M-V": 4.4, "PBE0-D3(BJ)": 4.34, "r²SCAN-D4": 4.34, "B2GP-PLYP-D3(BJ)": 4.39, "CCSD(T)": 4.26}], "agreement": {"margin": 0.05, "all methods": {"on_each_member's_sign": {"agree": 2, "disagree": 0}, "on_each_pair's_order": {"agree": 1, "disagree": 0}}, "PBE0-D3(BJ) against ωB97M-V": {"on_each_member's_sign": {"agree": 2, "disagree": 0}, "on_each_pair's_order": {"agree": 1, "disagree": 0}, "mean_difference": -0.2, "mean_absolute_difference_as_percent_of_the_mean_size": 5.2, "mean_absolute_difference_in_changes_between_members_as_percent_of_their_mean_size": 23.7}, "r²SCAN-D4 against ωB97M-V": {"on_each_member's_sign": {"agree": 2, "disagree": 0}, "on_each_pair's_order": {"agree": 1, "disagree": 0}, "mean_difference": -0.28, "mean_absolute_difference_as_percent_of_the_mean_size": 7.3, "mean_absolute_difference_in_changes_between_members_as_percent_of_their_mean_size": 37.3}, "B2GP-PLYP-D3(BJ) against ωB97M-V": {"on_each_member's_sign": {"agree": 2, "disagree": 0}, "on_each_pair's_order": {"agree": 1, "disagree": 0}, "mean_difference": -0.025, "mean_absolute_difference_as_percent_of_the_mean_size": 0.7, "mean_absolute_difference_in_changes_between_members_as_percent_of_their_mean_size": 2.5}, "CCSD(T) against ωB97M-V": {"on_each_member's_sign": {"agree": 2, "disagree": 0}, "on_each_pair's_order": {"agree": 1, "disagree": 0}, "mean_difference": -0.06, "mean_absolute_difference_as_percent_of_the_mean_size": 2.1, "mean_absolute_difference_in_changes_between_members_as_percent_of_their_mean_size": 13.6}}}]}